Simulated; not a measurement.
{"formula": "SmNiSi3", "space_group": "Cmmm", "property": "Bader charges", "method": {"name": "r²SCAN, with Bader's analysis of the density", "program": "our DFT code", "known_error": "In our tests on ten compounds of lanthanides with 4f in the core, our DFT code's charge on the lanthanide was 0.03 to 0.08 e higher than VASP's, and no other element's differed by more."}, "notes": ["Sites are numbered by element in the order of the structure's list, and are given only where an element's atoms differ by 0.05 e or more.", "A Bader charge is not an oxidation state: in a salt it's usually smaller, and in an alloy it also counts how the atoms share the space.", "Our own script averages the atoms' charges, and gives any maximum of the density on a bond between two like atoms of a non-metal or metalloid to those atoms.", "Electrons between the atoms, as in an electride, count as an atom's unless the density has a maximum there.", "The remaining notes are on the crystal's structure and ground state.", "Sm is calculated as trivalent, with its 4f electrons held in the core, so their moment and levels are left out. Its PAW file is pslibrary's, regenerated with an added f projector that was set by agreement with VASP."], "structure": {"cell": {"a": 3.962, "b": 21.091, "c": 4.008}, "sites": [["Sm", "4i", 0, 0.1683, 0], ["Ni", "4j", 0, 0.3914, 0.5], ["Si", "4i", 0, 0.4442, 0], ["Si", "4j", 0, 0.0558, 0.5], ["Si", "4j", 0, 0.2826, 0.5]], "relaxed_in": "r²SCAN", "starting_structure": "a calculated one from the Materials Project"}, "values": {"mean_charges_e": {"Sm": 1.49, "Ni": -0.88, "Si": -0.2}, "charges_of_unlike_sites_e": {"Si1": 0.05, "Si2": 0.09, "Si3": -0.75}, "mean_basin_volumes_Å3": {"Sm": 17.3, "Ni": 14.5, "Si": 17.3}}, "ground_state": {"method": "r²SCAN", "program": "our DFT code", "energy_above_hull_meV_per_atom": 0, "magnetic_order_without_4f_moments": "none"}, "run_times": {"this_property": ["Our DFT code, r²SCAN single point with Bader charges (10 atoms, 560 k-points): 37 s on 4 vCPUs (AMD EPYC)."]}}